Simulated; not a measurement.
{"formula": "La4TiO4Se4", "space_group": "C2/m", "property": "large polarons", "method": {"name": "r²SCAN, by Fröhlich's model and Feynman's solution of it, from the band masses, the Born charges and the vibrations at Γ", "program": "dft", "known_error": "In our tests on six simple semiconductors and halides, the electrons' coupling lay within 20% of the value that follows from measurements in five (listed by Devreese, arXiv:cond-mat/0004497) and was half of it in CuCl (whose measured phonon we took from memory), and holes, edges of d or f bands and compounds of Pb, Bi or Po weren't tested."}, "notes": ["Spin–orbit coupling is left out. Where an edge is made of the levels of Se, other than s levels, it can change that carrier's mass severalfold, and the other values change with the mass.", "Masses are in electron masses, at the polar phonons' energy from each band edge, and α is the Fröhlich coupling. The model leaves out short-range forces, which can trap a carrier whatever its α.", "Here k is in the reciprocal vectors of the cell that is given."], "caution": "Some of these results are doubtful; see the notes after them.", "structure": {"cell": {"a": 16.536, "b": 3.924, "c": 10.017, "beta": 117.81}, "sites": [["La", "4i", 0.2245, 0, 0.3222], ["La", "4i", 0.4762, 0, 0.6724], ["Ti", "2a", 0, 0, 0], ["O", "4i", 0.0497, 0, 0.2126], ["O", "4i", 0.3176, 0, 0.5914], ["Se", "4i", 0.1154, 0, 0.6292], ["Se", "4i", 0.3854, 0, 0.9823]], "relaxed_in": "r²SCAN", "starting_structure": "a calculated one, made by putting other elements into a structure from the Materials Project or the Crystallography Open Database and relaxing it with the learned potential PET-OMat"}, "values": {"electron_frohlich_coupling": null, "electron_polaron_binding_meV": null, "electron_polaron_mass_m_e": null, "hole_frohlich_coupling": null, "hole_polaron_binding_meV": null, "hole_polaron_mass_m_e": null, "mean_longitudinal_polar_phonon_meV": null}, "ground_state": {"method": "r²SCAN", "program": "dft", "energy_above_hull_meV_per_atom": 17, "magnetic_order": "none"}, "notes_on_the_results": {"notes": ["A vibration at Γ is imaginary, at 113i cm⁻¹, so the crystal would distort. That vibration's kinetic energy is 80% Ti and 19% Se.", "ε∞ is 6.73. What follows is for the undistorted crystal, and leaves out any vibration that stays imaginary with the long wave's own field. By the others, 1/ε∞ − 1/ε₀, as a mean over directions, is 0.203, which is over 1/ε∞, as it can be only in an unstable crystal. The longitudinal polar modes that screen most lie between 2 and 59 meV. One mean stands for them only roughly. Of all this, only ε∞ counts as a value.", "Electrons, at Γ: the conductivity mass is 0.67, and α uses ⟨√m⟩² = 1.2. Summed over the polar modes, α is 6.42, and with a mean phonon of 17 meV the length √(ħ/2mω) is 13.6 Å. The polaron is bound by 121 meV, and its mass is 280. With the band's anisotropy, the coupling is taken to add to the polaron's mass as α = 13.01 would in a round band. By direction and band, the masses run from about 0.28 to 16 or more, so one mass stands for them only roughly. The polaron's binding and mass are unsure, since so strongly coupled a carrier may well trap itself and hop, which a large polaron's model doesn't describe. None of these numbers for the electrons counts as a value, since the crystal would distort.", "Holes, at a point near k = (1, 0.07, 0): the conductivity mass is 1.4, and α uses ⟨√m⟩² = 1.6. Summed over the polar modes, α is 12.79, and with a mean phonon of 10 meV the length √(ħ/2mω) is 15.4 Å. The polaron is bound by 210 meV, and its mass is 320. By direction and band, the masses run from about 0.73 to 3.3 or more, so one mass stands for them only roughly. The polaron's binding and mass are unsure, since so strongly coupled a carrier may well trap itself and hop, which a large polaron's model doesn't describe. None of these numbers for the holes counts as a value, since the crystal would distort, and since in r²SCAN another valley at a point near k = (0, 0.07, 0), or a flat stretch of the band, lies within 0.05 eV of their edge, and the model leaves that out.", "With so narrow a calculated gap, ε∞ and a light band's mass can be far off, and the polarons' values with them.", "The remaining notes are on the crystal's structure and ground state.", "At its size, the gap in r²SCAN is typically 20 to 40% too narrow, by our tests, and can be under half the real one."]}, "run_times": {"this_property": ["r²SCAN DFPT Γ-point phonons, permittivity and Born charges with their ground state (13 atoms, 81 k-points, 375-point k-mesh for the density and further k-points of its own for the field's response): 12 s on one H100 GPU.", "r²SCAN single point with band energies, 2 runs (13 atoms, 81 k-points): 13 s (bands at 105 k-points) and 19 s (bands at 197 k-points) on 16 vCPUs (AMD EPYC).", "r²SCAN single point with band energies, 3 runs (13 atoms, 81 k-points): from 13 s (bands at 1 k-point) to 18 s (bands at 15 k-points) on 4 vCPUs (AMD EPYC), summing to 46 s.", "Together these used 12 vCPU-minutes and 12 s of an H100."]}}